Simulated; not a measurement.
{"formula": "SrAg2AlSi", "space_group": "Imm2", "property": "electric field gradients and quadrupole couplings", "method": {"name": "r²SCAN", "program": "dft", "known_error": "In our tests on 74 crystals, 83 quadrupole couplings of various elements lay typically 10% from the measured ones, and within 25% four times in five, though small ones can be far off."}, "notes": ["The gradients are for atoms at rest. Vzz is the tensor's principal value of largest size. A coupling is the size of eQVzz/h, for the isotope's tabulated quadrupole moment Q (Stone, IAEA, INDC(NDS)-0833, 2021). A site's number counts its element's sites in the structure's order."], "caution": "Some of these results are doubtful; see the notes after them.", "values": {"sites": {"Sr": {"Vzz_1e21_V_per_m2": 2.75, "asymmetry": 0.75, "isotope": "87Sr", "quadrupole_coupling_size_MHz": 20.3, "highest_NQR_line_MHz": 3.22}, "Ag1": {"Vzz_1e21_V_per_m2": -8.47, "asymmetry": 0.88}, "Ag2": {"Vzz_1e21_V_per_m2": -6.56, "asymmetry": 0.52}, "Al": {"Vzz_1e21_V_per_m2": 1.43, "asymmetry": 0.73, "Vzz_axis": "along b", "isotope": "27Al", "quadrupole_coupling_size_MHz": 5.07, "highest_NQR_line_MHz": 1.4}, "Si": {"Vzz_1e21_V_per_m2": 1.25, "asymmetry": 0.43}}}, "structure": {"cell": {"a": 4.199, "b": 4.424, "c": 11.393}, "sites": [["Sr", "2a", 0, 0, 0], ["Ag", "2a", 0, 0, 0.3902], ["Ag", "2b", 0, 0.5, 0.7282], ["Al", "2b", 0, 0.5, 0.2466], ["Si", "2a", 0, 0, 0.6148]], "relaxed_in": "r²SCAN", "starting_structure": "a calculated one from the Alexandria database"}, "ground_state": {"method": "r²SCAN", "program": "dft", "energy_above_hull_meV_per_atom": 42, "magnetic_order": "none"}, "notes_on_the_results": {"notes": ["By Löwdin's projections, Al's p orbital along the axis of Vzz holds 0.81 electrons, and the two across it 0.78 each on average. These counts move charge from anions to cations, so they compare only between sites with like neighbours, and to about 0.03 electron. In our tests an imbalance of under 0.2 electron followed the gradient poorly.", "At Sr, Ag1, Ag2 and Si, a coarser mesh of k-points may change the gradient by up to a quarter, or by 0.04 × 10²¹ V/m² where it is small.", "Where the asymmetry is near 1, Vzz's sign and axis say little."]}, "run_times": {"this_property": ["r²SCAN single point with electric field gradients (5 atoms, 3,840 k-points): 21 s on 16 vCPUs (AMD EPYC).", "r²SCAN single point with electric field gradients (5 atoms, 1,920 k-points): 42 s on 4 vCPUs (AMD EPYC).", "r²SCAN single point (5 atoms, 864 k-points): 30 s on 4 vCPUs (AMD EPYC).", "Together these used 10 vCPU-minutes."]}}